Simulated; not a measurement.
{"formula": "Cu3In3SiSe8", "space_group": "P-4", "property": "band gap", "method": {"name": "HSE06, without phonons or spin–orbit coupling, but for the values that name the coupling", "program": "dft", "known_error": "In our tests on 80 compounds of Cu or Ag, HSE06 missed the measured gap by 0.35 eV on average, and was usually too narrow."}, "values": {"band_gap_eV": 1.43, "gap_type": "direct", "valence_top_at": "Γ", "conduction_bottom_at": "Γ", "least_direct_gap_eV": 1.43, "band_gap_with_spin_orbit_eV": 1.39}, "structure": {"cell": {"a": 5.76, "c": 10.985}, "sites": [["Cu", "1a", 0, 0, 0], ["Cu", "2g", 0, 0.5, 0.2668], ["In", "1c", 0.5, 0.5, 0], ["In", "2g", 0, 0.5, 0.7353], ["Si", "1b", 0, 0, 0.5], ["Se", "4h", 0.2211, 0.2524, 0.1327], ["Se", "4h", 0.2316, 0.7394, 0.3986]], "relaxed_in": "r²SCAN+rVV10", "starting_structure": "a calculated one from the Materials Project"}, "ground_state": {"method": "r²SCAN+rVV10", "program": "dft", "energy_above_hull_meV_per_atom": 6, "band_gap_eV": 0.69, "magnetic_order": "none"}, "notes_on_the_results": {"notes": ["The gap with spin–orbit coupling is HSE06's, less the 0.04 eV that the coupling takes from the gap in r²SCAN on this structure."]}, "run_times": {"this_property": ["HSE06 single point with band energies (15 atoms, 75 k-points, bands at 5 k-points): 1.9 min on 16 vCPUs (AMD EPYC).", "r²SCAN single point, 2 runs (15 atoms): 16 s (36 k-points) and 34 s (100 k-points) on 4 vCPUs (AMD EPYC).", "r²SCAN single point with band energies (15 atoms, 64 k-points, bands at 72 k-points): 24 s on 16 vCPUs (AMD EPYC).", "r²SCAN single point with band energies (15 atoms, 64 k-points, bands at 3 k-points): 21 s on 4 vCPUs (AMD EPYC).", "r²SCAN+SOC single point with band energies (15 atoms, 75 k-points, with a search for the band edges over many further k-points): 2.3 min on 16 vCPUs (AMD EPYC).", "Together these used 78 vCPU-minutes.", "Of these, the runs added for a study of the band edges with spin–orbit coupling (methods run: r²SCAN, r²SCAN+SOC) used 48 vCPU-minutes.", "A calculation may also rest on runs that weren't added for it."]}}